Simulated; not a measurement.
{"formula": "CrSi2", "space_group": "P6_222", "property": "surface energy and band edges", "of": {"face": "(1 0 -1 1)", "termination": "half a plane of Si, with Si at 0.55 Å beneath it as cut"}, "method": {"name": "r²SCAN on a slab, with HSE06 for the band edges that are marked so", "program": "dft", "known_error": "In our tests on ten faces, ionisation energies were on average 0.4 eV off in HSE06 and 0.8 in r²SCAN, and up to 1.1 and 1.7 too low (MgO), and seven faces' affinities 0.3 and 0.4 eV off on average, and up to 0.9 and 1.2; the surface energy is untested."}, "notes": ["The slab has no spin, so any moment that Cr would take up at the face is left out.", "The band edges given are the crystal's own.", "Broken Si–Si bonds may be left dangling, and a face that rebonds can have a far lower energy and other band edges.", "The surface stress is rough: in our test on one face of a metal, it went from 0.8 to 1.9 N/m with the mesh and the thickness.", "The cut leaves half of one plane on each side, and a face that ends in a whole plane can have very different values.", "The cut breaks 31.1 Cr–Si (2.45 to 2.52 Å), 31.1 Si–Si (2.45 to 2.52 Å) and 6.2 Cr–Cr (3.03 Å) bonds per nm², for the two new faces together.", "The slab is bare and stoichiometric. A learned potential (PET-OMat) chose its cut and starting positions, from which r²SCAN relaxed it, with its middle held. A reconstruction may have been missed.", "The remaining notes are on the crystal's structure and ground state.", "A real form can lie above another if it is made at high pressure or temperature. DFT can also misrank two forms, as r²SCAN puts rutile above anatase, and hcp Co above bcc.", "r²SCAN puts the magnetic metals Cr, Fe and Co too low in energy beside many of their compounds, so one that has been made can seem unstable, most of all where that element is among its competing phases.", "In an intermetallic compound, boride, carbide or silicide of a transition metal, the gap in r²SCAN can be too wide as well as too narrow."], "caution": "Some of these results are doubtful; see the notes after them.", "values": {"surface_energy_J_per_m2": 2.35, "ionisation_energy_eV": 4.6, "electron_affinity_eV": 4.03, "ionisation_energy_hse06_eV": 4.64, "electron_affinity_hse06_eV": 3.27, "work_function_eV": 4.65, "gap_at_face_eV": 0.0, "tensile_surface_stress_averaged_over_directions_N_per_m": 3.4, "outer_atoms_move_out_from_slab_middle_A": {"Si": -0.06}}, "measured": ["Measured on CrSi2 (P6222): work function 3.7 eV.", "Measured on CrSi2 (P6222): work function 3.78 eV."], "structure": {"cell": {"a": 4.365, "c": 6.314}, "sites": [["Cr", "3c", 0.5, 0, 0], ["Si", "6i", 0.1661, 0.3322, 0]], "relaxed_in": "r²SCAN", "starting_structure": "a measured one from the Crystallography Open Database", "slab": {"atoms": 54, "thickness_A": 19.5, "surface_cell": {"a": 4.37, "b": 7.68, "gamma": 73.5}}}, "ground_state": {"method": "r²SCAN", "program": "dft", "energy_above_hull_meV_per_atom": 21, "magnetic_order": "none"}, "notes_on_the_results": {"notes": ["The face has states of its own at the Fermi level. Moments or a larger reconstruction could open a gap and lower the energy.", "HSE06 was run on a mesh that is coarse for a slab with no gap, so its band edges are less sure.", "Another cut of this face gives 2.36 J/m², as the mean of its two sides.", "Another cut of this face gives 2.33 J/m², as the mean of its two sides.", "The remaining notes are on the crystal's structure and ground state.", "The crystal lies 21 meV per atom above another structure of this formula, one from the Materials Project in space group I4/mmm."]}, "run_times": {"this_property": ["The learned potential PET-OMat, first guess at the structure, which DFT may not use (9 atoms): 11 s on 4 vCPUs (Intel Xeon).", "The learned potential PET-OMat, screening and relaxations of candidate slabs, 3 runs (at most 128 atoms): from 44 s (1 face) to 2.4 min (14 faces) on 16 vCPUs, summing to 4.0 min.", "r²SCAN relaxation in a fixed cell, 21 runs (cell with vacuum): from 18 s (18 atoms, 36 k-points, 5 steps) to 27 min (108 atoms, 25 k-points, 5 steps) on 16 vCPUs, summing to 2.0 h.", "r²SCAN single point, 29 runs: from 11 s (36 atoms, 15 k-points, cell with vacuum) to 25 min (108 atoms, 56 k-points, cell with vacuum) on 16 vCPUs, summing to 1.9 h.", "r²SCAN single point, 9 runs: from 20 s (9 atoms, 315 k-points) to 4.2 min (9 atoms, 2,080 k-points) on 4 vCPUs, summing to 11 min.", "r²SCAN single point with band energies (27 atoms, 169 k-points, bands at 34 k-points, cell with vacuum): 57 s on 16 vCPUs (AMD EPYC).", "r²SCAN single point with band energies, 2 runs (9 atoms, bands at 1 k-point): 6 s (245 k-points) and 7 s (180 k-points) on 4 vCPUs (AMD EPYC).", "HSE06 single point with band energies (9 atoms, 180 k-points, bands at 2 k-points): 22 s on 16 vCPUs (AMD EPYC).", "HSE06 single point, 7 runs (cell with vacuum): from 72 s (18 atoms, 25 k-points) to 54 min (72 atoms, 9 k-points) on 16 vCPUs (AMD EPYC), summing to 2.6 h.", "HSE06 single point, with its SCF unconverged, 2 runs (cell with vacuum): 7.2 min (72 atoms, 9 k-points) and 13 min (54 atoms, 10 k-points) on 16 vCPUs (AMD EPYC).", "Together these used 111 vCPU-hours.", "These runs were for 7 cuts of its faces together."]}}